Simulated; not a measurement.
{"formula": "Ca2MnO4", "space_group": "I4/mmm", "property": "electric field gradients and quadrupole couplings", "method": {"name": "r²SCAN+U (U = 1.7 eV on Mn)", "program": "dft", "known_error": "In our tests on 74 crystals, none a known magnet or with a U, 83 quadrupole couplings lay typically 10% from the measured ones, but small ones can be far off, and in four salts with nearly degenerate d orbitals Fe's Mössbauer splittings were mostly 1.6 to 3 times too large."}, "notes": ["The gradients are for atoms at rest. Vzz is the tensor's principal value of largest size. A coupling is the size of eQVzz/h, for the isotope's tabulated quadrupole moment Q (Stone, IAEA, INDC(NDS)-0833, 2021). A site's number counts its element's sites in the structure's order.", "The gradients are those of the magnetic state, whose order, uneven filling of the orbitals or slight distortion can give a site a gradient or an asymmetry that the structure's symmetry forbids. Where it makes a site's atoms differ, the largest is given. An NQR line leaves out the hyperfine field of that order, which would split it.", "The remaining notes are on the crystal's structure and ground state.", "A real form can lie above another if it is made at high pressure or temperature. DFT can also misrank two forms, as r²SCAN puts rutile above anatase, and hcp Co above bcc.", "In our tests on oxides, the gap in r²SCAN with a U missed measured ones by 0.5 eV on average, and was about as often too wide as too narrow.", "r²SCAN+U can choose the wrong magnetic order, or give one to a crystal that really has none."], "caution": "The crystal's structure or ground state is in some doubt; see the notes after the results.", "values": {"sites": {"Ca": {"Vzz_1e21_V_per_m2": -2.23, "asymmetry": 0.0, "isotope": "43Ca", "quadrupole_coupling_size_MHz": 2.2, "highest_NQR_line_MHz": 0.471}, "Mn": {"Vzz_1e21_V_per_m2": -1.75, "asymmetry": 0.01, "Vzz_axis": "along c (towards a neighbouring O)", "isotope": "55Mn", "quadrupole_coupling_size_MHz": 14.0, "highest_NQR_line_MHz": 4.19}, "O1": {"Vzz_1e21_V_per_m2": 10.4, "asymmetry": 0.06, "isotope": "17O", "quadrupole_coupling_size_MHz": 6.41, "highest_NQR_line_MHz": 1.92}, "O2": {"Vzz_1e21_V_per_m2": 6.06, "asymmetry": 0.0, "isotope": "17O", "quadrupole_coupling_size_MHz": 3.75, "highest_NQR_line_MHz": 1.12}}}, "structure": {"cell": {"a": 3.692, "c": 11.815}, "sites": [["Ca", "4e", 0, 0, 0.3547], ["Mn", "2a", 0, 0, 0], ["O", "4c", 0, 0.5, 0], ["O", "4e", 0, 0, 0.1628]], "relaxed_in": "r²SCAN+U (U = 1.7 eV on Mn)", "starting_structure": "a calculated one from the Materials Project"}, "ground_state": {"method": "r²SCAN+U", "program": "dft", "energy_above_hull_meV_per_atom": 7, "magnetic_order": "antiferromagnetic"}, "notes_on_the_results": {"notes": ["By Löwdin's projections, Mn's d orbitals hold 5.00 electrons, and dxy + dx²−y² − (dxz + dyz)/2 − dz² is −0.10, with z along the axis of Vzz. These counts move charge from anions to cations, so they compare only between sites with like neighbours, and to about 0.03 electron. A positive imbalance makes Vzz more positive, but uneven p orbitals, which aren't counted, often outweigh it.", "The remaining notes are on the crystal's structure and ground state.", "The crystal lies 7 meV per atom above another structure of this formula, one from the Materials Project in space group I4_1/acd."]}, "run_times": {"this_property": ["r²SCAN+U single point with electric field gradients (14 atoms, 256 k-points, spin-polarised): 6 s on 16 vCPUs (AMD EPYC).", "r²SCAN+U single point (14 atoms, 256 k-points, spin-polarised): 7 s on 16 vCPUs (AMD EPYC).", "Together these used 3.5 vCPU-minutes."]}}